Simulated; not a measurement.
{"material": "amorphous Si₂Tb₂O₇ on monolayer WSe₂", "family": "amorphous insulators on monolayer channels", "design": {"channel": "WSe2", "host": "Si", "guest": "Tb", "share": 0.5, "nitrogen": 0}, "what": "one periodic stack of amorphous Si₂Tb₂O₇ and monolayer WSe₂, with two interfaces", "formula": "Tb22W12H8O81Se24Si22", "method": "A stack is periodic, with one perfect trigonal prismatic sheet of 12 formula units between the two faces of a film of the insulator. The film was melted and quenched alone by the learned potential PET-MAD, with every mass set to 25 u, and four hydrogens on each face, which extra anions balance (two H₂O in an oxide). Restraints kept it within 21 Å, the anions apart, and each hydrogen on an anion near its face. That potential, with D3's dispersion, laid the sheet on the film and set the stack's height. Then r²SCAN+rVV10 relaxed its atoms for up to about eight steps at Γ, and r²SCAN at one other k-point lined up the sheet and the film's middle by the potentials at their atoms. The insulator's edges are medians over 6 cells of the glass alone, which PET-MAD quenched and r²SCAN relaxed. They are from PBE0 with 1/ε∞ of exact exchange, in one snapshot of PET-MAD's zero-point and 300 K vibrations. The sheet is cut from the 2H crystal, as r²SCAN+rVV10 relaxes that. Its edges are the free sheet's in HSE06, each moved as spin–orbit coupling moves r²SCAN's. The code is our DFT code, but for the crystal, the spin–orbit shifts and the glass's ε∞, which are VASP's.", "check_against_measurements": {"summary": "This method failed its check, against 20 barriers for holes by photoemission on MoS₂ and WS₂ of one or more layers. A change of insulator was 1.31 eV off (root mean square), where 0.5 was allowed and predicting no change gives 1.28. The values were 1.0 eV off, and the worst, one each of TiO₂ and ZnO, 2.5 eV. Three changes of channel on silica were 0.95 eV off, against 0.57. Six conduction edges by internal photoemission were from 0.4 eV too low to 1.4 eV too high. These figures are from before hydrogen was tethered to the anions in the melt. The channel's gap, which the barrier for electrons subtracts, is unchecked, as are the density, the permittivity and the bonds.", "properties": {}}, "known_limit": "Where our DFT code holds a lanthanide's 4f shell in the core, it uses pslibrary's PAW files with an added f projector. That projector was set by agreement with VASP, so a repeat in VASP isn't wholly independent.", "caveats": ["The barriers rest on the dipoles of the film's faces, which the potential and the assumed amount of hydrogen set, and the standard errors leave that out. The potential feels no long-range field, and nothing keeps a film unpolarised. So a stack's barriers are for the film's middle, between faces whose own can differ by 2 eV. An insulator that is grown on a sheet may meet it quite differently, and its screening of the sheet's gap isn't included.", "A stack has a gap if r²SCAN gives it over 0.3 eV at its one k-point. The others are averaged in, and the mean is unsound if they are the majority.", "The learned potential treated Tb as Y. DFT has Tb with its 4f shell in the core, so the edges leave out any 4f levels.", "By our own rule, a cell is partly crystallised if its cations' strongest Bragg peak is over half a perfect crystal's. Glassy ones have 0.15 to 0.4 of it, and some lie between.", "The hybrid's gaps of these glasses can miss those of real films by about 2 eV either way. Silica's is 9.9 eV against a measured 8.9 (Afanas'ev and Stesmans, 2000).", "The quick quench leaves defects in some films, such as molecules of water, or silicon with under four anions."], "against_photoemission": "This very pair wasn't compared. In the check's SiO₂ on multilayer WSe₂, the insulator's conduction edge over the channel's valence edge is 0.41 eV below one group's measured value. This design may miss by another amount.", "this_stack": {"electron_barrier_ev": 2.762, "hole_barrier_ev": 2.718, "r2scan_gap_at_one_k_point_ev": 2.249}, "mean_of_all_stacks": {"electron_barrier_ev": 2.011, "hole_barrier_ev": 3.469, "percent_with_a_gap": 100.0}, "partly_crystallised": false, "strongest_bragg_peak_of_the_cations": 0.173, "closest_pair_across_without_hydrogen": {"atoms": "Se–O", "angstrom": 2.92}, "hydrogens_on_no_anion": 0, "quench_ps": 14.7, "structure_from_learned_potential": {"lattice_angstrom": [[11.424, 0.0, 0.0], [-5.712, 9.894, 0.0], [0.0, 0.0, 25.345]], "sites_fractional": [["W", 0.1501, 0.6612, 0.0729], ["Se", 0.8172, 0.3284, 0.0082], ["Se", 0.8181, 0.3292, 0.1388], ["W", 0.3172, 0.9955, 0.0724], ["Se", 0.9839, 0.6605, 0.0068], ["Se", 0.984, 0.6624, 0.1385], ["W", 0.1511, 0.1639, 0.0722], ["Se", 0.8161, 0.8286, 0.0078], ["Se", 0.8182, 0.829, 0.1386], ["W", 0.3176, 0.4955, 0.0737], ["Se", 0.9846, 0.1636, 0.007], ["Se", 0.9856, 0.1634, 0.1386], ["W", 0.4842, 0.8284, 0.0734], ["Se", 0.1517, 0.4956, 0.0075], ["Se", 0.151, 0.4959, 0.1392], ["W", 0.4844, 0.3298, 0.0728], ["Se", 0.1504, 0.9952, 0.0067], ["Se", 0.1469, 0.9941, 0.136], ["W", 0.6504, 0.6619, 0.0736], ["Se", 0.3186, 0.3305, 0.0071], ["Se", 0.3174, 0.328, 0.1388], ["W", 0.8195, 0.9965, 0.0729], ["Se", 0.4841, 0.6621, 0.0079], ["Se", 0.4845, 0.6627, 0.1394], ["W", 0.6518, 0.1622, 0.0732], ["Se", 0.3177, 0.8284, 0.0074], ["Se", 0.3164, 0.8289, 0.1382], ["W", 0.8179, 0.4958, 0.073], ["Se", 0.4853, 0.1627, 0.0073], ["Se", 0.4844, 0.1626, 0.1376], ["W", 0.9823, 0.8265, 0.072], ["Se", 0.6519, 0.4964, 0.0074], ["Se", 0.651, 0.4953, 0.1386], ["W", 0.9852, 0.3298, 0.0732], ["Se", 0.6509, 0.9953, 0.0077], ["Se", 0.6537, 0.9953, 0.1378], ["Tb", 0.8014, 0.3153, 0.5293], ["O", 0.2946, 0.8486, 0.3843], ["O", 0.2907, 0.6065, 0.3915], ["O", 0.8227, 0.7242, 0.4088], ["O", 0.9678, 0.932, 0.3514], ["O", 0.549, 0.545, 0.4438], ["O", 0.9291, 0.3921, 0.7109], ["Si", 0.3859, 0.771, 0.3839], ["Si", 0.3577, 0.9769, 0.6127], ["O", 0.0077, 0.0708, 0.7108], ["Si", 0.9932, 0.9487, 0.5549], ["Si", 0.6166, 0.726, 0.6893], ["Si", 0.344, 0.0161, 0.3952], ["O", 0.8125, 0.9745, 0.4087], ["O", 0.5114, 0.9738, 0.2416], ["O", 0.5482, 0.1317, 0.7438], ["O", 0.7537, 0.4366, 0.7536], ["O", 0.3643, 0.2374, 0.4942], ["O", 0.6068, 0.7478, 0.5267], ["Si", 0.1152, 0.6475, 0.5149], ["Tb", 0.7434, 0.639, 0.4924], ["O", 0.7864, 0.1122, 0.6296], ["O", 0.1468, 0.1764, 0.2987], ["O", 0.052, 0.7046, 0.5579], ["Tb", 0.9493, 0.8624, 0.7061], ["O", 0.8099, 0.162, 0.894], ["O", 0.9973, 0.5281, 0.8022], ["O", 0.5444, 0.4817, 0.7853], ["Tb", 0.6306, 0.1751, 0.6661], ["O", 0.3709, 0.3008, 0.3891], ["Tb", 0.5406, 0.3183, 0.4406], ["O", 0.0171, 0.481, 0.5166], ["Si", 0.8193, 0.8509, 0.3792], ["O", 0.842, 0.8236, 0.79], ["O", 0.1788, 0.5955, 0.7297], ["O", 0.696, 0.869, 0.7232], ["O", 0.4054, 0.4654, 0.3028], ["O", 0.831, 0.2876, 0.4269], ["Tb", 0.4081, 0.6143, 0.4777], ["Tb", 0.6555, 0.9324, 0.2871], ["O", 0.6613, 0.5836, 0.5796], ["O", 0.078, 0.2232, 0.6286], ["O", 0.597, 0.7573, 0.6261], ["Tb", 0.3555, 0.244, 0.3064], ["O", 0.8653, 0.0034, 0.2665], ["O", 0.4691, 0.6267, 0.7091], ["Tb", 0.2184, 0.4668, 0.3167], ["Si", 0.073, 0.7726, 0.6152], ["Si", 0.7182, 0.8655, 0.7876], ["O", 0.3355, 0.2464, 0.5958], ["O", 0.8185, 0.2673, 0.8015], ["Tb", 0.5767, 0.5532, 0.3586], ["O", 0.2731, 0.2372, 0.6938], ["Si", 0.5596, 0.6437, 0.5782], ["O", 0.0465, 0.8229, 0.838], ["O", 0.231, 0.835, 0.6304], ["O", 0.2104, 0.6403, 0.2772], ["Tb", 0.3084, 0.8796, 0.284], ["O", 0.2808, 0.0588, 0.2438], ["O", 0.9831, 0.3359, 0.291], ["O", 0.1117, 0.4906, 0.6339], ["O", 0.4939, 0.8228, 0.4315], ["O", 0.7771, 0.0179, 0.8094], ["O", 0.5717, 0.2907, 0.8256], ["O", 0.3853, 0.0938, 0.656], ["O", 0.7412, 0.3399, 0.6088], ["O", 0.1009, 0.3148, 0.3824], ["O", 0.8909, 0.0004, 0.5781], ["Si", 0.2931, 0.1481, 0.545], ["O", 0.0983, 0.821, 0.3007], ["O", 0.1336, 0.3503, 0.7173], ["O", 0.0943, 0.6827, 0.4557], ["O", 0.9172, 0.8341, 0.5133], ["O", 0.7313, 0.6823, 0.6877], ["O", 0.3784, 0.0693, 0.3346], ["O", 0.9611, 0.6822, 0.6576], ["Tb", 0.7396, 0.5128, 0.647], ["O", 0.589, 0.7563, 0.8181], ["Tb", 0.0445, 0.7664, 0.3851], ["O", 0.2617, 0.6616, 0.5252], ["O", 0.5399, 0.3432, 0.6688], ["Tb", 0.6497, 0.9461, 0.5712], ["Si", 0.6555, 0.4464, 0.8012], ["Tb", 0.8043, 0.3506, 0.3486], ["O", 0.7317, 0.1121, 0.3375], ["Si", 0.7417, 0.1268, 0.8348], ["Si", 0.0923, 0.4606, 0.6948], ["Tb", 0.0582, 0.4574, 0.4303], ["O", 0.3241, 0.0259, 0.5568], ["O", 0.1287, 0.8972, 0.7428], ["Si", 0.1879, 0.8886, 0.7986], ["O", 0.2062, 0.0034, 0.4171], ["Si", 0.8815, 0.7476, 0.8382], ["O", 0.8423, 0.791, 0.894], ["Tb", 0.6702, 0.0537, 0.4281], ["O", 0.5017, 0.9832, 0.613], ["O", 0.3331, 0.0321, 0.8128], ["O", 0.959, 0.2511, 0.5514], ["Tb", 0.9476, 0.1394, 0.3366], ["O", 0.691, 0.776, 0.3378], ["Si", 0.1205, 0.2144, 0.6912], ["Tb", 0.1712, 0.4331, 0.5643], ["O", 0.4038, 0.5393, 0.5666], ["Si", 0.3862, 0.239, 0.6557], ["Si", 0.1645, 0.6119, 0.7932], ["Si", 0.8762, 0.4061, 0.7688], ["Si", 0.5005, 0.1304, 0.8035], ["O", 0.6836, 0.0898, 0.5118], ["Si", 0.9285, 0.153, 0.6007], ["O", 0.4872, 0.0968, 0.427], ["O", 0.0443, 0.9033, 0.6087], ["Tb", 0.4221, 0.5713, 0.7886], ["O", 0.9526, 0.4614, 0.9111], ["O", 0.7166, 0.435, 0.4901], ["O", 0.6409, 0.4005, 0.3568], ["O", 0.2411, 0.551, 0.8248], ["O", 0.5816, 0.0726, 0.8399], ["Tb", 0.0453, 0.9679, 0.2692], ["Tb", 0.2017, 0.2253, 0.439], ["O", 0.9815, 0.5375, 0.3662], ["O", 0.4537, 0.8139, 0.3263], ["O", 0.2276, 0.7713, 0.8048], ["O", 0.2185, 0.4083, 0.4787], ["O", 0.7821, 0.5818, 0.8334], ["O", 0.1296, 0.0839, 0.5309], ["H", 0.961, 0.3151, 0.2542], ["H", 0.535, 0.0447, 0.2163], ["H", 0.3002, 0.0786, 0.2069], ["H", 0.1157, 0.6141, 0.2788], ["H", 0.86, 0.1173, 0.9024], ["H", 0.9738, 0.5058, 0.8771], ["H", 0.9163, 0.3668, 0.9027], ["H", 0.7463, 0.746, 0.9001]]}, "structure_after_r2scan": {"lattice_angstrom": [[11.424, 0.0, 0.0], [-5.712, 9.894, 0.0], [0.0, 0.0, 25.345]], "sites_fractional": [["W", 0.1244, 0.6262, 0.073], ["Se", 0.7905, 0.2922, 0.0073], ["Se", 0.7918, 0.2922, 0.1389], ["W", 0.2906, 0.9587, 0.0725], ["Se", 0.9577, 0.6254, 0.0066], ["Se", 0.9576, 0.6252, 0.1391], ["W", 0.1249, 0.1267, 0.0722], ["Se", 0.7892, 0.7906, 0.0077], ["Se", 0.7912, 0.7926, 0.1392], ["W", 0.291, 0.4594, 0.0732], ["Se", 0.9589, 0.1268, 0.0064], ["Se", 0.9593, 0.127, 0.1384], ["W", 0.4581, 0.7927, 0.0731], ["Se", 0.1253, 0.4603, 0.0068], ["Se", 0.1243, 0.4594, 0.1391], ["W", 0.4585, 0.2938, 0.0721], ["Se", 0.1231, 0.9578, 0.0065], ["Se", 0.1204, 0.9571, 0.1375], ["W", 0.6236, 0.6253, 0.0736], ["Se", 0.2917, 0.2939, 0.0065], ["Se", 0.2916, 0.2925, 0.1386], ["W", 0.7931, 0.9595, 0.0724], ["Se", 0.4576, 0.6258, 0.0073], ["Se", 0.4571, 0.626, 0.1395], ["W", 0.6261, 0.125, 0.0725], ["Se", 0.2914, 0.7925, 0.0069], ["Se", 0.2913, 0.7936, 0.139], ["W", 0.7915, 0.4592, 0.0729], ["Se", 0.4585, 0.1255, 0.0065], ["Se", 0.4598, 0.1275, 0.1366], ["W", 0.9558, 0.7901, 0.0726], ["Se", 0.6257, 0.4606, 0.0067], ["Se", 0.6243, 0.4585, 0.1389], ["W", 0.9586, 0.2933, 0.0726], ["Se", 0.6251, 0.9582, 0.0064], ["Se", 0.6283, 0.9583, 0.1379], ["Tb", 0.8094, 0.3247, 0.5301], ["O", 0.3002, 0.8574, 0.3836], ["O", 0.2995, 0.6161, 0.3906], ["O", 0.8299, 0.736, 0.4074], ["O", 0.9754, 0.9461, 0.3508], ["O", 0.5585, 0.5534, 0.443], ["O", 0.9421, 0.4032, 0.7142], ["Si", 0.3929, 0.7808, 0.383], ["Si", 0.3682, 0.9867, 0.6127], ["O", 0.0175, 0.0829, 0.7119], ["Si", 0.0051, 0.9606, 0.5557], ["Si", 0.6224, 0.7336, 0.6878], ["Si", 0.35, 0.025, 0.3947], ["O", 0.8187, 0.9847, 0.4085], ["O", 0.516, 0.9891, 0.2403], ["O", 0.5538, 0.1403, 0.746], ["O", 0.7624, 0.4453, 0.755], ["O", 0.3755, 0.248, 0.4938], ["O", 0.6189, 0.7571, 0.5254], ["Si", 0.123, 0.6575, 0.5152], ["Tb", 0.754, 0.6507, 0.4915], ["O", 0.7967, 0.1223, 0.6302], ["O", 0.1553, 0.1905, 0.2987], ["O", 0.059, 0.7128, 0.5589], ["Tb", 0.9567, 0.8723, 0.7061], ["O", 0.8118, 0.1582, 0.8947], ["O", 0.0035, 0.5356, 0.8057], ["O", 0.5507, 0.491, 0.7838], ["Tb", 0.6396, 0.1828, 0.6676], ["O", 0.3804, 0.3139, 0.388], ["Tb", 0.552, 0.3303, 0.439], ["O", 0.0264, 0.4908, 0.5173], ["Si", 0.8263, 0.8627, 0.378], ["O", 0.8444, 0.8336, 0.7887], ["O", 0.1916, 0.6047, 0.735], ["O", 0.6982, 0.8771, 0.7213], ["O", 0.4142, 0.4758, 0.3008], ["O", 0.84, 0.2981, 0.424], ["Tb", 0.4167, 0.6237, 0.4766], ["Tb", 0.6619, 0.9454, 0.2846], ["O", 0.6712, 0.5926, 0.5794], ["O", 0.0889, 0.2368, 0.6301], ["O", 0.6072, 0.7669, 0.6247], ["Tb", 0.3647, 0.2557, 0.3047], ["O", 0.874, 0.0172, 0.2653], ["O", 0.4734, 0.6325, 0.706], ["Tb", 0.2249, 0.4744, 0.3157], ["Si", 0.0827, 0.7821, 0.616], ["Si", 0.7184, 0.8718, 0.7856], ["O", 0.3492, 0.2584, 0.5963], ["O", 0.8246, 0.275, 0.8037], ["Tb", 0.5844, 0.5647, 0.357], ["O", 0.2833, 0.2462, 0.6943], ["Si", 0.5704, 0.6536, 0.577], ["O", 0.0491, 0.836, 0.8385], ["O", 0.2413, 0.8447, 0.6304], ["O", 0.2135, 0.6497, 0.2785], ["Tb", 0.3124, 0.8876, 0.2832], ["O", 0.2817, 0.067, 0.2422], ["O", 0.9888, 0.3455, 0.2903], ["O", 0.125, 0.5054, 0.6372], ["O", 0.5002, 0.8332, 0.4309], ["O", 0.7747, 0.024, 0.8069], ["O", 0.5772, 0.3022, 0.8265], ["O", 0.3952, 0.1026, 0.6564], ["O", 0.7493, 0.3472, 0.6095], ["O", 0.1103, 0.3269, 0.3822], ["O", 0.9028, 0.0116, 0.5795], ["Si", 0.3052, 0.1605, 0.5451], ["O", 0.1017, 0.8307, 0.3001], ["O", 0.1487, 0.363, 0.7195], ["O", 0.1004, 0.6926, 0.4563], ["O", 0.9291, 0.8471, 0.5136], ["O", 0.7377, 0.6908, 0.688], ["O", 0.3825, 0.0781, 0.3342], ["O", 0.9717, 0.6935, 0.659], ["Tb", 0.7494, 0.5225, 0.647], ["O", 0.5883, 0.7599, 0.8149], ["Tb", 0.0509, 0.7774, 0.3847], ["O", 0.2697, 0.672, 0.5257], ["O", 0.5507, 0.3509, 0.6705], ["Tb", 0.6616, 0.9574, 0.5702], ["Si", 0.662, 0.4571, 0.8012], ["Tb", 0.8139, 0.3623, 0.3454], ["O", 0.7378, 0.1221, 0.3359], ["Si", 0.744, 0.1323, 0.8355], ["Si", 0.1053, 0.4732, 0.6979], ["Tb", 0.0649, 0.468, 0.4299], ["O", 0.3354, 0.0374, 0.5569], ["O", 0.136, 0.9045, 0.7436], ["Si", 0.1926, 0.8986, 0.8004], ["O", 0.2137, 0.0144, 0.4172], ["Si", 0.8842, 0.7602, 0.8378], ["O", 0.8431, 0.8078, 0.8922], ["Tb", 0.6758, 0.0642, 0.4264], ["O", 0.5126, 0.9934, 0.6129], ["O", 0.3376, 0.0424, 0.815], ["O", 0.9693, 0.2614, 0.5523], ["Tb", 0.9539, 0.1495, 0.3374], ["O", 0.6987, 0.7893, 0.3366], ["Si", 0.1316, 0.226, 0.6923], ["Tb", 0.1816, 0.4465, 0.5652], ["O", 0.4145, 0.5499, 0.5655], ["Si", 0.3971, 0.2484, 0.6563], ["Si", 0.1709, 0.6213, 0.7983], ["Si", 0.8842, 0.4146, 0.7713], ["Si", 0.5052, 0.141, 0.8052], ["O", 0.6929, 0.1018, 0.5108], ["Si", 0.9397, 0.1642, 0.6018], ["O", 0.4938, 0.1062, 0.4259], ["O", 0.0553, 0.9137, 0.6094], ["Tb", 0.4193, 0.573, 0.7855], ["O", 0.9286, 0.448, 0.9132], ["O", 0.7289, 0.447, 0.4896], ["O", 0.6498, 0.4123, 0.355], ["O", 0.2479, 0.5619, 0.8306], ["O", 0.5858, 0.0842, 0.8426], ["Tb", 0.0522, 0.981, 0.2678], ["Tb", 0.2102, 0.2362, 0.4383], ["O", 0.9913, 0.5502, 0.3652], ["O", 0.4608, 0.825, 0.3254], ["O", 0.2302, 0.7804, 0.8092], ["O", 0.2278, 0.4186, 0.4785], ["O", 0.7867, 0.5943, 0.8332], ["O", 0.1414, 0.0967, 0.5325], ["H", 0.9668, 0.3205, 0.2538], ["H", 0.5386, 0.0622, 0.2161], ["H", 0.3082, 0.0913, 0.206], ["H", 0.1193, 0.6239, 0.2831], ["H", 0.8766, 0.1283, 0.8986], ["H", 0.9657, 0.4967, 0.8805], ["H", 0.8992, 0.3547, 0.9043], ["H", 0.7467, 0.7683, 0.896]]}, "definitions": "The barrier for holes is the channel's valence edge less the insulator's, and that for electrons is the insulator's conduction edge less the channel's. By our own rule, the glass's valence edge passes over one filled level for every 20 anions, which in oxides usually puts it 0.2 to 0.7 eV under the highest, and with nitrogen can put it further. Its conduction edge passes over up to as many empty levels that are spread over fewer than ten atoms.", "run_times": ["r²SCAN and HSE06 on the channel in our DFT code, 2 runs (3 to 12 atoms): 24 to 45 s each on 16 vCPUs (AMD EPYC, Intel Xeon).", "melt, quench and vibrations of the glass with PET-MAD, 6 runs (110 atoms): 1,655 to 3,302 s each on 4 vCPUs (AMD EPYC).", "r²SCAN relaxation of the glass in our DFT code, 6 runs (110 atoms): 213 to 869 s each on 16 vCPUs (AMD EPYC, Intel Xeon).", "levels of the glass in our DFT code, once with HSE06 and twice with dielectric-dependent PBE0, 6 runs (110 atoms): 219 to 631 s each on 16 vCPUs (AMD EPYC, Intel Xeon).", "melt and quench of the film with PET-MAD, 16 runs (133 atoms): 853 to 1,870 s each on 4 vCPUs (AMD EPYC, Intel Xeon).", "relaxation of the sheet on the film with PET-MAD and D3, 16 runs (169 atoms): 360 to 782 s each on 4 vCPUs (AMD EPYC).", "r²SCAN+rVV10 relaxation of the stack in our DFT code, 16 runs (169 atoms): 88 to 264 s each on 16 vCPUs (AMD EPYC, Intel Xeon)."]}